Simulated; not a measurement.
{"formula": "Ba2AlSbO6", "space_group": "Fm-3m", "property": "dielectric response", "method": {"name": "r²SCAN perturbation theory, at 0 K", "program": "dft", "known_error": "In our tests against measurements, in r²SCAN, electronic permittivities of main-group and closed-shell compounds were typically 4% too high (65 crystals), and static ones under 20 were 4% off (85, mostly measured at room temperature)."}, "notes": ["The indices and the reflectance, at normal incidence, hold well below the gap and above the vibrations, and the polarisability is by Clausius and Mossotti's relation.", "Tensors have x along a and y in the plane of a and b, and a Born tensor is that of the atom at its site's listed position, with a row for each direction of the field.", "The listed frequencies are harmonic, at Γ and transverse, with each degenerate set given once. Stability away from Γ wasn't calculated.", "The values leave out spin–orbit coupling.", "The remaining notes are on the crystal's structure and ground state.", "The gap in r²SCAN is typically 20 to 30% too narrow, by our tests."], "structure": {"cell": {"a": 7.971}, "sites": [["Ba", "8c", 0.25, 0.25, 0.25], ["Al", "4a", 0, 0, 0], ["Sb", "4b", 0.5, 0.5, 0.5], ["O", "24e", 0.2477, 0, 0]], "relaxed_in": "r²SCAN", "starting_structure": "a calculated one from the Alexandria database"}, "values": {"static_permittivity": 16.5, "electronic_permittivity": 4.1, "ionic_permittivity": 12.4, "refractive_index": 2.02, "principal_refractive_indices": [2.024, 2.024, 2.024], "birefringence": 0.0, "reflectance_below_the_gap": 0.115, "electronic_polarisability_Å3_per_formula_unit": 15.4, "static_permittivity_tensor": [[16.5, 0, 0], [0, 16.5, 0], [0, 0, 16.5]], "electronic_permittivity_tensor": [[4.1, 0, 0], [0, 4.1, 0], [0, 0, 4.1]], "born_charges_e": [{"site": "Ba", "mean": 2.78}, {"site": "Al", "mean": 3.8}, {"site": "Sb", "mean": 4.56}, {"site": "O", "mean": -2.32, "tensor": [[-3.07, 0, 0], [0, -1.95, 0], [0, 0, -1.95]]}], "infrared_active_frequencies_cm-1": [176, 306, 360, 572], "permittivity_that_each_adds": [2.47, 9.34, 0.02, 0.58], "other_optical_frequencies_cm-1": [143, 196, 307, 407, 408, 721], "highest_polar_longitudinal_frequency_cm-1": 675}, "ground_state": {"method": "r²SCAN", "program": "dft", "energy_above_hull_meV_per_atom": 14, "magnetic_order": "none"}, "notes_on_the_results": {"notes": ["Of the 12.4 that the ions add to the mean permittivity, 9.34 comes from the vibration at 306 cm⁻¹ (kinetic energy 59% O, 28% Al and 13% Sb) and 2.47 from that at 176 cm⁻¹ (47% Ba, 33% Sb and 17% O). The polar vibrations' mean frequency, weighted by what each adds and taken over inverse squares, is 261 cm⁻¹.", "The lowest optical vibration's kinetic energy is 100% Ba, and the highest one's 100% O.", "The structure's symmetry forbids piezoelectricity.", "The remaining notes are on the crystal's structure and ground state.", "Another structure of this formula, one from our own calculations in space group R-3m, lies 9 meV per atom below the crystal."]}, "run_times": {"this_property": ["r²SCAN DFPT Γ-point phonons, permittivity and Born charges with their ground state (10 atoms, 5×5×5 k-mesh, further k-points of its own for the field's response): 11 s on 16 vCPUs (AMD EPYC)."]}}